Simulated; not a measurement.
{"material": "amorphous SiO₂/largely crystalline HfO₂ with an oxide layer of 75% Sc and 25% Ba", "family": "dipole layers between amorphous silica and largely crystalline hafnia", "design": {"dopant": "Ba", "codopant": "Sc", "share": 75}, "added_cations_1e14_per_cm2": {"Ba": 1.81, "Sc": 5.44}, "method": "Learned potentials made this structure. NEP89 quenched the two films, and PET-MAD relaxed them, and then, with every mass set to 25 u, melted the middle of the stack at 5000 K, held it at 3200 K for 4.5 ps, cooled it to 1400 K in 9 ps and then to 100 K, and relaxed it. r²SCAN at 500 eV (PAW, Γ point, dipole correction) then relaxed it for up to 12 steps, towards 0.12 eV/Å. Atoms tagged 0 stayed where the potentials put them, and those tagged 2 moved as one body. The undoped stacks' and crystalline oxides' values were calculated beforehand in the DFT code, with the same PAW files. A threshold shift is the vacuum step of a blank, which is the same stack with a layer of HfO₂, less this stack's.", "check_against_measurements": "This method missed its check: for six elements, differences between mean shifts were 0.32 V off, where 0.25 was allowed and predicting no change gives 0.44. That supports a large change's direction, and not its size. The other quantities are unchecked. No measured shift was compared for Ba. Measured with Sc alone, in other stacks: −0.05 V for a whole film of its oxide, with fixed charge taken out (Adachi et al., ECS Transactions 11(4), 157, 2007).", "limits": "There is no silicon channel, gate metal or fixed charge, and the layer was put at the interface by hand. The potentials have no explicit long-range electrostatics. PET-MAD's energies favour large dipoles more than r²SCAN's do, so it probably exaggerates differences between layers. The slab's free faces can set its gap. The melt's height is fixed by an assumed volume for each oxide, which the added thickness mostly repeats.", "note": "This is one small glass. Its step scatters from glass to glass by 0.6 to 1.2 V, depending on the layer, so only the mean of many is a prediction. A state's shares are as the DFT code divides it among the atoms, and another division would give other shares.", "zero_of_the_shifts": "The blank only adds HfO₂ to HfO₂, which should shift nothing, yet its vacuum step lies 0.26 ± 0.05 V from that of the stack with no layer, for an unknown cause. So the zero of these shifts is unsure by about that much, and those from the blank were mostly more negative than the measured ones.", "threshold_shift_of_all_cells_V": {"mean": -0.555, "standard_error": 0.081, "cells": 128, "mean_from_the_stack_with_no_layer": -0.291}, "r2SCAN": {"vacuum_step_hafnia_less_silica_eV": -0.481, "slab_gap_eV": 4.457, "highest_filled_state_shares": {"O": 0.95, "Si": 0.0, "Hf": 0.04, "Sc": 0.01, "Ba": 0.0}, "lowest_empty_state_shares": {"O": 0.39, "Si": 0.0, "Hf": 0.59, "Sc": 0.02, "Ba": 0.0}, "threshold_shift_V": -1.196, "largest_force_left_eV_per_angstrom": 0.105, "dopants": {"Ba": {"effective_coordination_number": 5.99, "oxygen_bond_angstrom": 2.76, "share_of_its_oxygens_on_Si": 0.5, "share_of_its_oxygens_on_Hf": 0.5}, "Sc": {"effective_coordination_number": 5.11, "oxygen_bond_angstrom": 2.092, "share_of_its_oxygens_on_Si": 0.26, "share_of_its_oxygens_on_Hf": 0.78}}, "Si_O_Si_bridges": 44, "oxygens_on_one_Si": 8, "O_O_bonds": 0}, "structure_from_the_learned_potentials": {"cell_angstrom": [10.5, 10.5, 29.0], "elements": "O O O O Si O O Si Si Si O O Si O O O O Si Si O O O O O Si Si O Si O O O O O Si Si Si O Si Si Si Si O O O O O O Si O O O O O O O O O O Si Si Si O O Si O O Si O O O Si O O O Hf O O Hf O O O Hf O O Hf O Hf Hf O O O O Hf Hf Hf O O O Hf Hf O O O O O O O Hf Hf Hf Hf O O Hf Hf O O O O Hf O O Hf Hf O Hf O Hf O O O Hf O O O O O O Hf O O O O O O O O Sc O O Sc Sc Ba Ba O O Sc O O Sc O O Sc", "tags": "0100101111100111011011101001101010000000011100100110101000010000011011102121121212222122211211122112222222111111122211111211211212121212222212111111111111111111111", "positions_angstrom": [[6.782, 2.084, 7.483], [8.582, 8.574, 10.661], [2.41, 1.189, 8.28], [6.141, 0.869, 5.243], [1.117, 7.644, 11.921], [6.708, 7.78, 6.512], [5.186, 7.558, 12.051], [2.327, 3.317, 10.769], [0.32, 5.526, 9.749], [3.952, 7.842, 13.098], [5.562, 4.951, 11.939], [4.824, 8.987, 5.364], [7.979, 6.825, 6.93], [5.032, 2.352, 12.008], [4.588, 6.156, 9.851], [1.146, 6.754, 10.498], [10.348, 5.186, 8.165], [2.582, 0.514, 9.749], [8.385, 7.215, 9.85], [9.706, 1.882, 7.886], [2.953, 3.832, 12.216], [5.869, 5.975, 15.818], [9.329, 5.947, 10.34], [5.014, 4.557, 7.68], [5.321, 0.937, 11.193], [10.426, 5.354, 6.55], [1.465, 5.712, 6.098], [5.89, 4.395, 15.291], [2.055, 9.5, 9.38], [2.702, 5.34, 8.376], [0.993, 4.168, 10.373], [10.083, 3.88, 5.993], [7.334, 3.92, 14.725], [9.359, 0.531, 8.72], [7.016, 2.098, 5.87], [4.957, 0.007, 5.971], [5.346, 5.989, 5.422], [6.513, 0.741, 8.34], [1.21, 9.049, 8.004], [5.143, 7.518, 6.031], [9.977, 2.309, 6.339], [7.001, 6.599, 10.433], [1.953, 1.729, 10.714], [2.64, 8.136, 12.197], [9.336, 6.486, 6.054], [7.905, 10.429, 8.359], [3.985, 0.296, 10.509], [2.366, 6.455, 7.249], [0.948, 1.643, 6.004], [5.856, 0.014, 12.365], [6.233, 1.192, 9.871], [7.331, 5.355, 7.119], [5.671, 3.573, 16.67], [8.602, 1.874, 5.53], [3.669, 3.589, 9.83], [1.222, 7.476, 7.794], [6.362, 3.542, 5.47], [3.753, 7.246, 6.895], [2.174, 0.802, 6.684], [5.57, 6.353, 11.094], [5.979, 4.816, 6.4], [10.334, 9.829, 8.279], [5.356, 10.391, 7.569], [4.13, 4.898, 8.996], [1.809, 9.721, 6.656], [0.321, 9.059, 11.715], [4.564, 3.804, 12.559], [3.577, 0.885, 5.864], [9.525, 0.559, 10.345], [9.437, 1.555, 16.185], [9.396, 9.797, 11.421], [8.545, 7.534, 8.249], [7.663, 5.501, 21.93], [6.034, 3.968, 19.518], [2.411, 6.62, 22.227], [2.421, 6.832, 20.064], [9.394, 4.113, 19.919], [9.413, 1.369, 22.228], [7.648, 8.031, 14.36], [7.661, 8.027, 21.738], [4.184, 6.886, 17.994], [4.161, 4.037, 23.327], [4.153, 2.78, 21.744], [5.911, 7.993, 23.69], [2.411, 1.372, 22.228], [7.53, 1.241, 18.083], [5.913, 6.619, 22.222], [4.16, 9.286, 23.325], [2.414, 5.186, 23.757], [2.316, 6.417, 16.303], [9.315, 6.36, 16.129], [0.658, 8.027, 21.741], [7.588, 8.052, 19.585], [7.55, 7.526, 16.266], [4.323, 2.559, 19.521], [5.914, 5.185, 23.75], [0.659, 2.778, 21.746], [5.877, 6.852, 20.147], [2.35, 0.158, 17.767], [5.912, 1.369, 22.227], [9.412, 2.742, 23.698], [2.409, 7.994, 23.696], [5.911, 10.433, 23.753], [2.412, 10.435, 23.754], [4.161, 0.254, 21.935], [7.661, 2.777, 21.743], [0.45, 4.185, 15.071], [9.362, 5.465, 18.352], [7.658, 2.804, 19.554], [0.507, 2.829, 19.678], [4.207, 8.091, 19.658], [3.673, 4.252, 18.578], [8.29, 3.755, 17.712], [0.661, 9.282, 23.325], [7.662, 9.282, 23.323], [9.412, 10.432, 23.755], [9.318, 9.341, 19.793], [0.589, 1.466, 18.2], [5.989, 1.577, 20.179], [4.016, 7.644, 15.914], [0.751, 4.098, 18.018], [7.662, 0.252, 21.936], [9.389, 0.16, 18.259], [0.531, 2.705, 16.382], [9.411, 7.99, 23.693], [0.654, 8.229, 19.538], [0.52, 6.7, 18.278], [7.663, 4.035, 23.323], [5.861, 9.245, 19.249], [9.411, 5.184, 23.752], [8.071, 9.096, 17.555], [0.662, 4.034, 23.33], [2.404, 1.944, 20.051], [5.91, 2.745, 23.695], [9.289, 6.813, 20.047], [0.662, 0.251, 21.935], [0.664, 5.499, 21.936], [2.41, 2.744, 23.7], [9.414, 6.618, 22.223], [4.153, 8.029, 21.741], [9.398, 1.525, 20.019], [4.161, 5.503, 21.935], [7.496, 6.48, 18.155], [0.536, 9.492, 17.879], [4.746, 3.889, 14.176], [6.539, 0.666, 15.493], [3.667, 6.638, 14.118], [7.064, 9.905, 13.833], [4.422, 8.98, 14.151], [2.573, 9.347, 19.421], [6.05, 10.337, 17.503], [7.612, 2.393, 16.246], [4.002, 0.984, 14.572], [8.5, 5.769, 13.224], [3.138, 9.37, 16.519], [5.778, 8.546, 16.514], [0.704, 6.102, 15.194], [8.659, 10.27, 12.745], [4.249, 1.037, 18.072], [2.347, 5.74, 18.213], [0.491, 6.798, 13.184], [2.07, 1.526, 16.116], [5.54, 5.224, 18.12]]}, "structure_after_r2SCAN": {"cell_angstrom": [10.5, 10.5, 29.0], "elements": "O O O O Si O O Si Si Si O O Si O O O O Si Si O O O O O Si Si O Si O O O O O Si Si Si O Si Si Si Si O O O O O O Si O O O O O O O O O O Si Si Si O O Si O O Si O O O Si O O O Hf O O Hf O O O Hf O O Hf O Hf Hf O O O O Hf Hf Hf O O O Hf Hf O O O O O O O Hf Hf Hf Hf O O Hf Hf O O O O Hf O O Hf Hf O Hf O Hf O O O Hf O O O O O O Hf O O O O O O O O Sc O O Sc Sc Ba Ba O O Sc O O Sc O O Sc", "tags": "0100101111100111011011101001101010000000011100100110101000010000011011102121121212222122211211122112222222111111122211111211211212121212222212111111111111111111111", "positions_angstrom": [[6.782, 2.084, 7.483], [8.485, 8.55, 10.628], [2.41, 1.189, 8.28], [6.141, 0.869, 5.243], [1.211, 7.592, 11.819], [6.708, 7.78, 6.512], [5.318, 7.634, 11.787], [2.319, 3.286, 10.724], [0.394, 5.516, 9.714], [4.077, 7.835, 12.844], [5.547, 4.912, 11.875], [4.824, 8.987, 5.364], [7.979, 6.825, 6.93], [4.968, 2.326, 11.914], [4.608, 6.159, 9.808], [1.307, 6.694, 10.408], [10.348, 5.186, 8.165], [2.588, 0.489, 9.734], [8.412, 7.174, 9.84], [9.706, 1.882, 7.886], [2.918, 3.848, 12.149], [6.046, 5.589, 15.57], [9.448, 5.995, 10.347], [5.014, 4.557, 7.68], [5.321, 0.93, 11.127], [10.426, 5.354, 6.55], [1.465, 5.712, 6.098], [6.007, 4.023, 15.08], [2.063, 9.483, 9.362], [2.702, 5.34, 8.376], [0.971, 4.11, 10.321], [10.083, 3.88, 5.993], [7.35, 3.48, 14.353], [9.359, 0.531, 8.72], [7.016, 2.098, 5.87], [4.957, 0.007, 5.971], [5.346, 5.989, 5.422], [6.513, 0.741, 8.34], [1.21, 9.049, 8.004], [5.143, 7.518, 6.031], [9.977, 2.309, 6.339], [7.082, 6.389, 10.319], [1.955, 1.695, 10.698], [2.706, 8.202, 12.067], [9.336, 6.486, 6.054], [7.905, 10.429, 8.359], [4.006, 0.26, 10.44], [2.366, 6.455, 7.249], [0.948, 1.643, 6.004], [5.914, -0.002, 12.241], [6.234, 1.253, 9.833], [7.331, 5.355, 7.119], [5.843, 3.138, 16.412], [8.602, 1.874, 5.53], [3.656, 3.565, 9.78], [1.222, 7.476, 7.794], [6.362, 3.542, 5.47], [3.753, 7.246, 6.895], [2.174, 0.802, 6.684], [5.653, 6.294, 11.011], [5.979, 4.816, 6.4], [10.334, 9.829, 8.279], [5.356, 10.391, 7.569], [4.13, 4.898, 8.996], [1.809, 9.721, 6.656], [0.31, 8.936, 11.59], [4.523, 3.78, 12.48], [3.577, 0.885, 5.864], [9.516, 0.514, 10.35], [9.574, 1.163, 15.615], [9.384, 9.708, 11.391], [8.545, 7.534, 8.249], [7.808, 4.964, 21.457], [6.218, 3.491, 19.161], [2.556, 6.083, 21.754], [2.528, 6.359, 19.602], [9.551, 3.64, 19.49], [9.558, 0.832, 21.755], [7.698, 7.577, 13.977], [7.806, 7.49, 21.265], [4.304, 6.488, 17.605], [4.306, 3.5, 22.854], [4.298, 2.243, 21.27], [6.056, 7.456, 23.216], [2.556, 0.834, 21.755], [7.728, 0.796, 17.652], [6.058, 6.082, 21.748], [4.305, 8.749, 22.851], [2.559, 4.649, 23.283], [2.562, 5.912, 15.878], [9.389, 5.916, 15.716], [0.803, 7.49, 21.267], [7.746, 7.58, 19.148], [7.651, 7.079, 15.867], [4.493, 2.1, 19.069], [6.059, 4.648, 23.277], [0.804, 2.24, 21.272], [5.987, 6.312, 19.656], [2.432, -0.21, 17.432], [6.057, 0.832, 21.753], [9.557, 2.205, 23.225], [2.554, 7.456, 23.223], [6.056, 9.896, 23.28], [2.557, 9.898, 23.281], [4.306, -0.283, 21.461], [7.806, 2.24, 21.269], [0.529, 3.863, 14.659], [9.53, 5.001, 17.904], [7.826, 2.332, 19.109], [0.643, 2.362, 19.22], [4.327, 7.688, 19.232], [3.846, 3.84, 18.257], [8.524, 3.276, 17.262], [0.806, 8.745, 22.852], [7.807, 8.744, 22.85], [9.557, 9.895, 23.282], [9.462, 8.852, 19.405], [0.625, 1.041, 17.72], [6.136, 1.061, 19.685], [4.147, 7.308, 15.603], [0.926, 3.667, 17.596], [7.807, -0.285, 21.463], [9.516, -0.34, 17.881], [0.614, 2.322, 15.927], [9.556, 7.453, 23.22], [0.801, 7.724, 19.091], [0.669, 6.271, 17.718], [7.808, 3.498, 22.85], [6.023, 8.77, 18.899], [9.555, 4.647, 23.279], [8.218, 8.619, 17.186], [0.807, 3.497, 22.856], [2.548, 1.393, 19.501], [6.055, 2.208, 23.221], [9.494, 6.328, 19.581], [0.807, -0.286, 21.462], [0.808, 4.962, 21.463], [2.555, 2.207, 23.227], [9.558, 6.081, 21.75], [4.298, 7.492, 21.267], [9.547, 1.034, 19.594], [4.306, 4.966, 21.462], [7.667, 6.008, 17.767], [0.678, 9.053, 17.496], [4.715, 3.736, 14.082], [6.653, 0.241, 15.23], [3.86, 6.509, 13.714], [6.993, 9.486, 13.603], [4.64, 8.866, 13.942], [2.694, 8.91, 19.047], [6.188, 9.947, 17.174], [7.773, 1.934, 15.811], [4.238, 0.897, 14.446], [8.754, 5.205, 13.015], [3.181, 8.925, 16.226], [5.917, 8.159, 16.185], [0.847, 5.784, 14.93], [8.674, 10.118, 12.742], [4.403, 0.593, 17.594], [2.51, 5.267, 17.78], [0.658, 6.667, 13.043], [2.177, 1.164, 15.768], [5.714, 4.901, 17.916]]}, "run_times": ["melt and quench of 2 cells with the learned potential PET-MAD, 64 runs (163 atoms): 2,089 to 5,390 s each on 4 vCPUs (AMD EPYC, Intel Xeon).", "r²SCAN relaxation, 128 runs (163 atoms): 116 to 1,160 s each on 16 vCPUs (AMD EPYC, Intel Xeon).", "HSE06 single point, 4 runs (163 atoms): 442 to 1,558 s each on 16 vCPUs (AMD EPYC, Intel Xeon)."]}